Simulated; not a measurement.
{"formula": "Mn5Ge3", "space_group": "C2/c", "property": "Bader charges", "method": {"name": "r²SCAN, with Bader's analysis of the density", "program": "our DFT code", "known_error": "In our tests on over 100 crystals, our DFT code's and VASP's mean charges of an element differed by 0.01 e in the median, and by about 0.3 e at most, in perchlorates, where our DFT code's match a calculation with all the electrons."}, "notes": ["A Bader charge is not an oxidation state: in a salt it's usually smaller, and in an alloy it also counts how the atoms share the space.", "Our own script averages the atoms' charges, and gives any maximum of the density on a bond between two like atoms of a non-metal or metalloid to those atoms.", "Electrons between the atoms, as in an electride, count as an atom's unless the density has a maximum there.", "The remaining notes are on the crystal's structure and ground state.", "r²SCAN can give a metal moments that are too large, or that the real one lacks, and can choose the wrong order.", "r²SCAN's large moments on Mn made several metals' volumes over 5% too large in our tests."], "structure": {"cell": {"a": 11.656, "b": 7.488, "c": 6.652, "beta": 124.32}, "sites": [["Mn", "4c", 0.25, 0.25, 0], ["Mn", "8f", 0.0853, 0.1913, 0.1628], ["Mn", "8f", 0.1284, 0.4273, 0.5332], ["Ge", "4e", 0, 0.6779, 0.25], ["Ge", "8f", 0.1827, 0.086, 0.5901]], "relaxed_in": "r²SCAN", "starting_structure": "a guess, made by putting other elements into another crystal's structure, and relaxing or resizing it with learned potentials"}, "values": {"mean_charges_e": {"Mn": 0.49, "Ge": -0.82}, "mean_basin_volumes_Å3": {"Mn": 12.4, "Ge": 19.3}}, "ground_state": {"method": "r²SCAN", "program": "our DFT code", "energy_above_hull_meV_per_atom": 63, "magnetic_order": "ferromagnetic"}, "notes_on_the_results": {"notes": ["The remaining notes are on the crystal's structure and ground state.", "The crystal lies 63 meV per atom above another structure of this formula, one from the Materials Project in space group P6_3/mcm."]}, "run_times": {"this_property": ["Our DFT code, r²SCAN single point with Bader charges (16 atoms, 384 k-points, spin-polarised): 90 s on 16 vCPUs (AMD EPYC)."]}}